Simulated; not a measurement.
{"what": "Decomposition of CHCCHCCHCHO in the gas", "formula": "C6H4O", "about": "The first step by which one uncharged molecule falls into two, in the gas, which competes with atomic layer deposition. Routes of several steps, chains of radicals, reactions between molecules and those on surfaces weren't searched, and any of them can be far faster. The molecule is a precursor, a co-reactant or a possible by-product of a cycle that deposits a conductor, and may never have been made. Formulas show which atoms are joined, and no multiple bonds.", "method": {"program": "The DFT code, in Gaussian basis sets, with all electrons and scalar relativity (X2C), but for the values that are marked as in plane waves.", "search": "The learned potential OrbMol-v2 searched each species' shapes, conformers and spins. It also ranked the breaking of every bond outside a ring, and the usual eliminations, in which an atom or group moves through a ring of up to six to another that then leaves. It sought the saddles of up to six with low products. DFT followed the loss of each ligand from a metal, and what the potential found likeliest of the rest. Retro-ene steps, those that break two bonds of a ring, and most within one alkyl group weren't searched.", "structures": "The lowest few forms of each low spin, and the saddles, were relaxed in PBE0-D3(BJ), which also gave the harmonic vibrations. That used x2c-TZVPPall on C and H, and the energies' basis on other atoms.", "energies": "Single points on those structures, each with a search for lower electronic states, in x2c-TZVPPall (quadruple zeta from K on) with added diffuse functions, and with no counterpoise correction. Open shells are unrestricted, and so is a singlet where that lowers it. Each species has the spin that is lowest in ωB97M-V, which is the main method, and a saddle has the molecule's. ωB97M(2) is a double hybrid, which can fail badly for a partly filled d shell.", "CCSD(T)": "On restricted Hartree–Fock orbitals, in x2c-TZVPPall, plus MP2's change on going to x2c-QZVPPall with added diffuse functions. Hf to Hg instead have cc-pwCVTZ-PP and cc-pwCVQZ-PP, with core potentials. The valence is correlated, with any shells just under it. It isn't extrapolated to a complete basis.", "plane_waves": "Four functionals that are used on metals' surfaces are shown for comparison, and enter no rate. They are PAW single points on the same structures and spins, with 10 Å or more between periodic images, and cutoffs centred on 510 or 570 eV. RPBE has no dispersion, and optB88-vdW is close kin to rev-vdW-DF2, so their agreement shows little.", "thermal_terms": "An ideal gas of rigid rotors with unscaled harmonic vibrations, in one conformer. The entropy of modes under about 100 cm⁻¹ is damped by Grimme's formula. All the methods share these terms, and the spin–orbit shift.", "charges_and_bond_orders": "Intrinsic charges come from the DFT code's own form of intrinsic atomic orbitals, and bond orders are Wiberg–Mayer indices in similar orbitals.", "rates": "A channel with a saddle has transition-state theory's rate, with no tunnelling. One without is a rough ceiling, as no path was calculated: the equilibrium constant, times the rate at which its products would rejoin at every collision of hard spheres 5 Å across. That ceiling and kT/h cap every channel. A barrier to rejoining, a change of spin or the need to line up can make the real rate lower by powers of ten. Each is then slowed to 100 Pa of N2 by Lindemann and Hinshelwood's formula, with strong collisions and harmonic states. They're forward rates alone, and an error of 10 kJ/mol changes one 8-fold at 300 °C. The shared entropies' error can be tenfold too, and isn't in the spread."}, "check_against_measurements": "On 36 measured main-group bond enthalpies (nearly all to H, halogens or alkyls, and none of them to Ga or In), ωB97M-V is off by a mean of 10 kJ/mol (3.1%), and passes the marks that were set beforehand. Those had too few cases like this molecule's fastest channel to check it. Against 5 measured rates of silanes' and aluminium alkyls' eliminations at high pressure, the rates were off by a mean factor of 18.1 in ωB97M-V, 19.8 in PBE0-D3(BJ) and 86.0 in r²SCAN-D4. As free-energy barriers, in ωB97M-V, 8 differences between them of over 0.2 eV (0.68 on average) were 29% off, and 100% had the right sign. So ωB97M-V missed our pass mark (tenfold, with differences under 50% off and 85% right in sign). No transition metal's rate was checked, nor the slowing at low pressure.", "searched": {"starts_of_the_molecule": 40, "channels_ranked_by_the_learned_potential": 10, "saddles_sought": 0, "saddles_that_it_found": 0}, "doubts": ["A molecule with a ring or a multiple bond often falls apart fastest by a shift of hydrogen, a retro-ene step or its ring's opening, which the total lacks."], "channels": [{"reaction": "CHCCHCCHCHO → CHCCHCCH + HCO", "how": "a covalent bond breaks", "products_less_the_molecule": {"enthalpy_at_298_K_kJ_per_mol": {"ωB97M-V": 295.1, "PBE0-D3(BJ)": 296.6, "r²SCAN-D4": 278.4, "ωB97M(2)": 295.4, "CCSD(T)": 292.6}, "agreement": "They agree on its sign, and span 18 kJ/mol, or 6% of ωB97M-V's.", "the_same_in_plane_waves": {"rev-vdW-DF2": 291.2, "r²SCAN+rVV10": 279.5, "optB88-vdW": 284.7, "RPBE": 266.0}, "PBE0-D3(BJ)_entropy_at_298_K_and_1_bar_J_per_mol_K": 172}, "ceiling_on_the_forward_rate_at_300_°C": {"log10_per_s_in_100_Pa_of_N2": {"ωB97M-V": -7.8, "PBE0-D3(BJ)": -8.0, "r²SCAN-D4": -6.3, "ωB97M(2)": -7.8, "CCSD(T)": -7.6}, "in_ωB97M-V": {"at_high_pressure": {"log10_per_s": -7.8, "Arrhenius_energy_kJ_per_mol": 297, "log10_of_the_prefactor_per_s": 19.2}, "log10_of_the_share_of_10_Pa_of_this_reactant_that_this_step_alone_would_split_at_equilibrium": -6.9}}}, {"reaction": "CHCCHCCHCHO → CHCCCCHCHO + H", "how": "a covalent bond breaks", "products_less_the_molecule": {"enthalpy_at_298_K_kJ_per_mol": {"ωB97M-V": 341.8, "PBE0-D3(BJ)": 317.1, "r²SCAN-D4": 302.9, "ωB97M(2)": 340.6, "CCSD(T)": 340.9}, "agreement": "They agree on its sign, and span 39 kJ/mol, or 11% of ωB97M-V's.", "the_same_in_plane_waves": {"rev-vdW-DF2": 317.2, "r²SCAN+rVV10": 303.3, "optB88-vdW": 313.3, "RPBE": 296.3}, "PBE0-D3(BJ)_entropy_at_298_K_and_1_bar_J_per_mol_K": 112}, "ceiling_on_the_forward_rate_at_300_°C": {"log10_per_s_in_100_Pa_of_N2": {"ωB97M-V": -14.6, "PBE0-D3(BJ)": -12.3, "r²SCAN-D4": -11.1, "ωB97M(2)": -14.5, "CCSD(T)": -14.5}, "in_ωB97M-V": {"at_high_pressure": {"log10_per_s": -14.6, "Arrhenius_energy_kJ_per_mol": 344, "log10_of_the_prefactor_per_s": 16.7}, "log10_of_the_share_of_10_Pa_of_this_reactant_that_this_step_alone_would_split_at_equilibrium": -10.6}}}], "these_channels_together": {"conditions": "10 Pa of the vapour in 100 Pa of N2. In ωB97M-V at 300 °C the fastest is CHCCHCCHCHO → CHCCHCCH + HCO, which has only a ceiling. It's for single molecules, with no oligomer counted.", "fastest_of_them_at_300_°C": "the same in every method", "log10_of_the_ceiling_on_the_forward_rate_per_s": {"100 °C": {"ωB97M-V": -22.3, "PBE0-D3(BJ)": -22.5, "r²SCAN-D4": -19.9, "ωB97M(2)": -22.3, "CCSD(T)": -21.9}, "200 °C": {"ωB97M-V": -13.5, "PBE0-D3(BJ)": -13.7, "r²SCAN-D4": -11.7, "ωB97M(2)": -13.6, "CCSD(T)": -13.2}, "300 °C": {"ωB97M-V": -7.8, "PBE0-D3(BJ)": -8.0, "r²SCAN-D4": -6.3, "ωB97M(2)": -7.8, "CCSD(T)": -7.6}, "400 °C": {"ωB97M-V": -3.9, "PBE0-D3(BJ)": -4.0, "r²SCAN-D4": -2.6, "ωB97M(2)": -3.9, "CCSD(T)": -3.7}}, "spread_across_methods_in_powers_of_ten": {"100 °C": 2.5, "200 °C": 2.0, "300 °C": 1.6, "400 °C": 1.3}, "°C_at_which_the_ceiling_on_the_forward_rate_reaches_0.01_per_s": {"ωB97M-V": 460, "PBE0-D3(BJ)": 465, "r²SCAN-D4": 425, "ωB97M(2)": 465, "CCSD(T)": 455}, "°C_at_which_CHCCHCCHCHO → CHCCHCCH + HCO_alone_would_split_1%_of_10_Pa_of_its_reactant_at_equilibrium": {"ωB97M-V": 615, "PBE0-D3(BJ)": 620, "r²SCAN-D4": 570, "ωB97M(2)": 620, "CCSD(T)": 610}}, "species": [{"species": "CHCCHCCHCHO", "spin_in_ωB97M-V": "singlet", "in_PBE0-D3(BJ)": {"bond_lengths_Å": {"C–H": [1.06, 1.09, 1.11], "C–C": [1.2, 1.3, 1.31, 1.42, 1.48], "C–O": [1.2]}, "dipole_moment_D": 3.16, "highest_filled_level_eV": -7.44, "orbital_gap_eV": 5.52, "zero_point_energy_kJ_per_mol": 198.6, "entropy_at_298_K_J_per_mol_K": 353, "atoms_Å": "C 0.000 0.000 0.000; H 0.620 0.728 0.465; C -0.692 -0.828 -0.528; C -1.542 -1.782 -1.139; H -2.616 -1.616 -1.081; C -1.113 -2.851 -1.756; C -0.700 -3.896 -2.419; H -0.539 -4.855 -1.936; C -0.428 -3.813 -3.866; H -0.600 -2.816 -4.316; O -0.049 -4.747 -4.522"}}, {"species": "CHCCHCCH", "spin_in_ωB97M-V": "doublet", "in_PBE0-D3(BJ)": {"bond_lengths_Å": {"C–H": [1.06, 1.08], "C–C": [1.21, 1.38]}, "atoms_Å": "C 0.000 0.000 0.000; H 0.350 -0.815 -0.586; C -0.406 0.925 0.670; C -0.847 1.998 1.426; H -0.292 2.929 1.375; C -1.964 1.940 2.242; C -2.937 1.913 2.964; H -3.793 1.882 3.595"}}, {"species": "HCO", "spin_in_ωB97M-V": "doublet", "in_PBE0-D3(BJ)": {"bond_lengths_Å": {"C–H": [1.12], "C–O": [1.17]}, "atoms_Å": "C 0.000 0.000 0.000; H 0.622 0.402 -0.844; O -0.229 -1.132 0.178"}}, {"species": "CHCCCCHCHO", "spin_in_ωB97M-V": "doublet", "in_PBE0-D3(BJ)": {"bond_lengths_Å": {"C–H": [1.06, 1.08, 1.1], "C–C": [1.21, 1.23, 1.34, 1.36, 1.45], "C–O": [1.21]}, "atoms_Å": "C 0.000 0.000 0.000; H 0.554 0.662 -0.623; C -0.631 -0.753 0.710; C -1.330 -1.589 1.496; C -1.974 -2.350 2.219; C -2.666 -3.212 3.005; H -3.473 -2.856 3.638; C -2.366 -4.632 3.037; H -1.539 -4.962 2.381; O -2.973 -5.417 3.733"}}, {"species": "H", "spin_in_ωB97M-V": "doublet"}], "relaxed_again_in_plane_waves": {"method": "From the same search, relaxed in rev-vdW-DF2 with the spin held, and with vibrations by finite differences. Its entropy is harmonic, at 1 bar, with softer modes raised to 50 cm⁻¹.", "species": [{"species": "CHCCHCCHCHO", "in_rev-vdW-DF2": {"spin": "singlet", "entropy_at_298_K_J_per_mol_K": 356, "wavenumbers_cm⁻¹_(imaginary_as_negative)": "66 123 156 203 346 418 445 495 596 630 642 738 866 937 972 1047 1094 1213 1335 1393 1698 1952 2141 2810 3013 3053 3384"}}]}, "run_times": ["search over shapes, conformers and spins, with the learned potential OrbMol-v2, 4 runs (3 to 11 atoms): 11 to 51 s each on 4 vCPUs (AMD EPYC, Intel Xeon).", "rev-vdW-DF2 relaxations and vibrations in plane waves, in the DFT code (11 atoms): 1,062 s on 8 vCPUs (AMD EPYC).", "single points in four functionals in plane waves, in the DFT code, in which at least one calculation stopped for want of memory, 3 runs (10 to 11 atoms): 70 to 102 s each on 8 vCPUs (AMD EPYC).", "single points in four functionals in plane waves, in the DFT code, 3 runs (10 to 11 atoms): 74 to 150 s each on 16 vCPUs (AMD EPYC).", "PBE0-D3(BJ) relaxations and vibrations, in the DFT code, 5 runs (1 to 11 atoms): 3 to 101 s each on 4 vCPUs (AMD EPYC).", "single points in four functionals, with PBE0's charges and bond orders, in the DFT code, 5 runs (1 to 11 atoms): 4 to 44 s each on 4 vCPUs (AMD EPYC).", "survey of the ways to fall apart, with the learned potential OrbMol-v2 (11 atoms): 28 s on 4 vCPUs (AMD EPYC).", "CCSD(T) in a triple-zeta basis, and MP2 in a quadruple-zeta one, in the DFT code, 2 runs (10 to 11 atoms): 35 to 174 s each on 16 vCPUs (AMD EPYC).", "CCSD(T) in a triple-zeta basis, and MP2 in a quadruple-zeta one, in the DFT code (8 atoms): 48 s on 8 vCPUs (AMD EPYC).", "single points in four functionals in plane waves, in the DFT code, 3 runs (1 to 8 atoms): 54 to 133 s each on 8 vCPUs (AMD EPYC).", "CCSD(T) in a triple-zeta basis, and MP2 in a quadruple-zeta one, in the DFT code, 2 runs (1 to 3 atoms): 2 to 5 s each on 4 vCPUs (AMD EPYC)."]}